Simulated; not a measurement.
{"material": "bilayer AcTe₃", "family": "van der Waals bilayers", "design": {"layer": "AcTe3"}, "joint": "bilayer AcTe₃", "method": "Two layers in vacuum, at 0 K, with their atoms and lattice relaxed in r²SCAN+rVV10 (PAW, 500 eV, and 700 eV for the lattice). They are also pressed up to 1.2 Å closer and relaxed again, and the lower minimum is kept. Stiffnesses are those between the layers' centres of mass, with each plane of atoms free to move as a whole, and that for shear is the mean of two directions. The parted layers keep the joint's lattice. Where a crystal has two unlike gaps that alternate, only one is calculated. Band gaps are found on a k-mesh, where any spin–orbit shift is r²SCAN's, and any shift to HSE06 is interpolated from a mesh that may be coarser. Energies and forces have no spin–orbit coupling or dipole correction. No other stacking, magnetic order or charge-density wave is sought.", "check_against_measurements": {"summary": "Against the shear modes of few-layer graphene, hBN and 18 stacks of chalcogenides, measured by Raman scattering or pump and probe, the mean shear stiffness was 38% off in a change between two of them, and it met the check's bar only without Bi₂Te₃ (Zhao et al., 2014), which had been set aside beforehand. It was too low in every case, and by 26 to 62% in the tellurides, among them MnBi₂Te₄ (Bartram et al., 2022), the only magnet or ternary, and one crystal's softer direction was threefold off (Froehlicher et al., 2017). Against breathing modes the normal stiffness was too low in 17 of 20 crystals, and most of its error is from Bi₂Te₃ and MnBi₂Te₄, whose measurements others contradict. The gap was 0.15 Å wider on average than 26 bulk crystals' (Crystallography Open Database), or 0.08 Å without the four whose outermost atoms are pnictogens. The work of separation missed its bar, and at 0.19 J/m² off in a change did no better than predicting none.", "properties": {"shear stiffness": {"bar": "met", "least_change_taken_as_resolved": "40%"}, "normal stiffness": {"bar": "missed, with an error in a change of 76% on all 20 crystals, against a bar of 28%, and 104% for predicting no change", "least_change_taken_as_resolved": "80%"}, "gap between the layers": {"bar": "missed, with an error in a change of 0.33 Å, against a bar of 0.15, and 0.64 for predicting no change", "least_change_taken_as_resolved": "0.35 Å"}}, "failed": {"work of separation": "an error in a change of 0.19 J/m², against a bar of 0.10 and 0.19 for predicting no change"}}, "start": "The layers began as they lie in a library's structure of the crystal, which a learned potential had relaxed. The library doesn't list that structure as measured. Their gap began at 4.08 Å. Once relaxed, they were pressed 1.2 Å closer and relaxed again, which led to the same energy, within 0.002 J/m².", "spins": "The calculation has no spin polarisation.", "k_mesh": [12, 12], "values": {"normal_stiffness_GPa_per_nm": 43.1, "breathing_mode_per_cm": 15.2, "breathing_mode_share_of_rigid_motion": 0.96, "shear_stiffness_GPa_per_nm": 11.7, "shear_modes_per_cm": [8.0, 8.0], "gap_between_outermost_nuclei_angstrom": 3.758, "nearest_atoms": "Te–Te", "nearest_distance_angstrom": 4.37, "work_of_separation_J_per_m2": 0.339, "rigid_pull_angstrom_and_J_per_m2": [[-0.3615, 0.0542], [-0.1815, 0.0116], [-0.0015, 0.0], [0.1785, 0.008], [0.3585, 0.0274], [0.5385, 0.0524], [0.7185, 0.0793], [0.8985, 0.106], [1.0785, 0.131]], "one_layer_as_it_lies_in_the_joint": {"method": "r²SCAN+rVV10 without spin–orbit coupling", "band_gap_eV": 0}, "bilayer": {"method": "r²SCAN+rVV10 without spin–orbit coupling", "band_gap_eV": 0}}, "structure_before_relaxing": {"lattice_angstrom": [[4.5137, 0.0, 0.0], [0.0, 4.5152, 0.0], [0.0, 0.0, 38.88]], "symbols": ["Ac", "Te", "Te", "Ac", "Te", "Te", "Te", "Te", "Ac", "Te", "Te", "Ac", "Te", "Te", "Te", "Te"], "positions_angstrom": [[2.257, 3.386, 14.728], [2.257, 1.129, 17.401], [2.257, 3.386, 11.233], [0.0, 1.129, 10.202], [0.0, 3.386, 17.395], [0.0, 1.129, 13.697], [2.257, 1.129, 7.535], [0.0, 3.386, 7.529], [0.0, 3.386, 28.678], [0.0, 1.129, 31.351], [0.0, 3.386, 25.183], [2.257, 1.129, 24.152], [2.257, 3.386, 31.345], [2.257, 1.129, 27.647], [0.0, 1.129, 21.485], [2.257, 3.386, 21.479]], "layer": [0, 0, 0, 0, 0, 0, 0, 0, 1, 1, 1, 1, 1, 1, 1, 1]}, "structure": {"lattice_angstrom": [[4.4789, 0.0, 0.0], [0.0, 4.4778, 0.0], [0.0, 0.0, 37.8]], "symbols": ["Ac", "Te", "Te", "Ac", "Te", "Te", "Te", "Te", "Ac", "Te", "Te", "Ac", "Te", "Te", "Te", "Te"], "positions_angstrom": [[2.239, 3.358, 14.285], [2.239, 1.119, 17.022], [2.239, 3.358, 10.804], [0.0, 1.119, 9.807], [0.0, 3.358, 17.018], [0.0, 1.119, 13.288], [2.239, 1.119, 7.074], [0.0, 3.358, 7.074], [0.0, 3.358, 27.994], [0.0, 1.119, 30.727], [0.0, 3.358, 24.514], [2.239, 1.119, 23.516], [2.239, 3.358, 30.727], [2.239, 1.119, 26.998], [0.0, 1.119, 20.783], [2.239, 3.358, 20.78]], "layer": [0, 0, 0, 0, 0, 0, 0, 0, 1, 1, 1, 1, 1, 1, 1, 1]}, "run_times": ["a step, with no result: 62 s on 16 vCPUs (AMD EPYC).", "r²SCAN+rVV10 relaxation of the lattice in the DFT code, 2 runs (16 atoms): 485 to 728 s each on 16 vCPUs (AMD EPYC).", "r²SCAN+rVV10 relaxation, 3 runs (8 to 16 atoms): 66 to 85 s each on 16 vCPUs (AMD EPYC).", "r²SCAN+rVV10 single points, 9 runs (16 atoms): 222 to 993 s each on 16 vCPUs (AMD EPYC).", "r²SCAN+rVV10 band edges, 2 runs (8 to 16 atoms): 36 to 58 s each on 16 vCPUs (AMD EPYC)."]}